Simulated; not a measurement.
{"film": "amorphous Ga–Sn oxide (Ga:Sn = 1:1)", "defect": "an oxygen vacancy", "series": "Oxygen vacancies in amorphous Ga–Sn oxide (Ga:Sn = 1:1), from site to site", "method": "Plane-wave PAW DFT in our DFT code, at the one k-point (¼, ¼, ¼) and at the film's own fixed lattice. r²SCAN found the structures, with the middle of a smooth cutoff at 330 eV in the searches and then at 540 eV. HSE06, DD-PBE0 and HISS are single points at those structures, at 510 eV. DD-PBE0 has 1/ε∞ = 0.279 of exact exchange, by the film's calculated ε∞, and HISS is a double range-separated hybrid. An even number of electrons was relaxed without spin, and then tested for a lower magnetic state in r²SCAN, but in the hybrids only at saddles with a narrow gap. \"HSE06, relaxed\" is no single point, but has each structure converged again in HSE06. At each charge DFT relaxed starting structures about the site, and for a full shell that stayed there a learned potential proposed more. The lowest form at the site was taken, which needn't be the lowest in the cell. Where hops were searched, it then settled, step by step, into any lower minimum that it reaches with its electrons kept, either over less than 0.2 eV or, if that minimum is no hop away, by a way no higher than its lowest hop. Values are for the settled form unless they say otherwise. A vacancy lies at that O site of the perfect film which is left over when all O are matched to those by the least movement, so it can move while trapped electrons stay on some of the same metals. An ionised one often settles at another site, and its main level then includes that move. Annealing, which wasn't done, would let an ionised one find lower sites and the glass close up further about it, and so raise its levels. Where no other start held two electrons, some moved metals or an O by 1 to 3 Å to make room for them, and how fast such a form arises is unknown. A formation energy has the Fermi level at the conduction edge, counts O from ½O₂ and H from ½H₂ at rest, and has Kumagai and Oba's correction for a charge's images. A level (q/q′) is the Fermi level at which those charges tie. Levels are counted from the same method's conduction edge in the perfect cell, with its atoms at rest, so a negative one is in the gap and a positive one in the band. That edge is at Γ, from a 2×2×2 mesh. Electrons that spread over more than a quarter of the atoms are the band's, and give no value. Atoms' shares and charges, lengths and harmonic wavenumbers are r²SCAN's. A free energy adds the ideal gas and three modes for each atom that comes or goes, and no other change in the film's vibrations or edges. To see whether the glass itself had relaxed, each full shell's form was undone, with any missing O put back in the best of up to 25 holes. A form one hop away wasn't, and may include such a gain. It's the end of one of the lowest few hops, and others may end lower. A metal counts as bonded to O and to H within 2.35 and 2.2 Å for Ga and 2.6 and 2.35 Å for Sn. A bond to O is broken or made if it passes that by 0.15 Å on both sides. Coordinates are in Å from the O, the vacant site, the H or the middle of two H.", "film's_making": "The film is modelled by 6 cubic and periodic cells of 154 atoms, with no surface and no hydrogen of their own. They're fully oxidised (Ga at +3, Sn at +4), so no cation dopes them, and they have no carriers. A learned potential cooled each from a melt, at 30 K/ps from 1,900 to 700 K, at no pressure. Its cations began mixed at random, and cells so small can't show whether they would separate. r²SCAN relaxed the cells to zero pressure, though a cube keeps a shear stress, mostly of 1 to 2 GPa, and aged them: it put a vacancy (neutral, and +2) or a proton at each O, or a hydride beside each metal atom, relaxed, undid that and relaxed again, and kept forms that were over 0.04 eV lower with no O–O or metal–metal bond. A wider search can still find lower ones. A sputtered or ALD film isn't made so, and its structure may differ.", "known_errors": "A random sample of defects was repeated, across some tens of amorphous oxides of In or Sn with various other cations. At the same structures, 34 r²SCAN levels differed in VASP by 0.03 eV, and 70 formation energies by 0.05 (root mean squares; 2 and 4% of the gap). From each method's conduction edge, 136 levels lay on average 0.53 eV higher in r²SCAN than in the RPA with G₀W₀'s edge, and 0.38 higher in HSE06 (20 and 14% of G₀W₀'s gap). DD-PBE0's and HISS's differed from the RPA's by 2 and 4% of it (root mean squares), though their gaps are 19 and 23% wider. None of those was a one-electron level, or that of a hydroxyl's own search. The following tests are of the same methods in amorphous In–Ga–Zn oxides, and not in this film. At 34 sites r²SCAN's search was repeated with twice the effort and another seed. Of their 60 forms, 49 kept their energy within 0.05 eV. Seven came out lower, by up to 0.4 eV (about 30% of r²SCAN's gap), and four higher, by up to 0.75. Forms in five compositions were relaxed again in cells eight times as large, in r²SCAN at the lower cutoff and with no new search. Some bare vacancies then gave their electrons to the band, and fell by 0.4 to 1.5 eV (30% of r²SCAN's gap or more), so the small cell can hold forms that a film wouldn't. They were all three neutral ones whose filled level lay within 0.3 eV of the conduction edge, three of 13 from there to 0.7, and seven of nine at +1 within 0.6, but none of 13 deeper forms. With electrons kept at the defect, 39 levels moved by 0.05 eV (root mean square; 4% of that gap), and 81 formation energies by 0.06, but 20 others, in which more than five atoms move over 0.5 Å, by 0.18 (15%). Where the ionised vacancy barely stays at its site, how far it settles depends on the search. ", "lab_check": "Nothing that this method gives for defects in this film has been checked against measurements. Against six measured amorphous oxides with Sn or Mg, HSE06's gaps were on average 31% too narrow, and HISS's and DD-PBE0's 12 and 15% off (root mean squares). What follows is of the same method in oxides of In, Ga and Zn alone. We found no measured thermodynamic level or formation energy of this defect in an amorphous film, so those and their trends with composition are unchecked. In crystalline ZnO, each method makes the vacancy deep, with no stable +1 charge, as is observed. Its filled level's depth there was 32% (1.0 eV) less than its absorption peak's energy in HSE06, which misses our bar of 0.8 eV, and 9 to 11% less in DD-PBE0 and HISS. With no bar set, 53 neutral vacancies' filled levels in amorphous InGaZnO₄ were compared with the mean optical depths of states in two sorts of transistor, which were put down to vacancies only by comparison with DFT. On average HSE06's were 17 and 31% too shallow, DD-PBE0's 36 and 13% too deep, and HISS's within 15%. HSE06's gap of amorphous InGaZnO₄ is 21% under measured ones, and DD-PBE0's and HISS's are 8 to 9% over.", "cell": {"atoms": "Ga28 Sn28 O98", "side_Å": 12.39, "film's_density_g/cm³": 5.95}, "site": "cell 5, site 130 (GaSn2), an O that was chosen at random, apart from its cell's others", "that_O_in_the_perfect_film": {"its_metals_(and_how_many_O_each_has)": "Ga at 1.97 Å (5 O), Sn at 2.06 Å (6 O), Sn at 2.07 Å (6 O)", "Bader_charge_e": -1.31, "electron's_potential_energy_over_the_mean_at_O_eV": -0.32, "atoms_within_3.5_Å_xyz": "O 0.00 0.00 0.00; Ga -1.61 -0.52 1.02; Sn 1.63 -0.81 0.96; Sn -0.44 0.60 -1.93; O -1.26 0.83 2.20; O -1.76 -2.10 0.17; O 0.35 -1.40 2.45; O -1.62 2.12 -1.26; O 0.81 -1.01 -2.66; O 1.38 1.57 -2.12; O 2.04 0.95 2.03; O 3.02 0.30 -0.62; Sn 0.46 2.13 2.31; O -3.16 0.39 0.36; O 1.08 3.03 0.42; O -2.04 -0.64 -2.47; O 2.05 -2.55 0.08"}, "cell's_gap_eV": {"r²SCAN": 1.62, "HSE06": 2.68, "DD-PBE0": 3.68, "HISS": 3.7, "HSE06, relaxed": 2.76}, "calculated_static_permittivity_in_the_correction": 12.2, "charges": [{"charge": "+2", "starting_structures": "30, of which 9 went to another place or bonding", "has_settled_at_another_O_site": {"its_metals_(and_how_many_O_each_has)": "Ga at 2.03 Å (6 O), Ga at 2.13 Å (5 O), Ga at 2.16 Å (5 O), Sn at 2.25 Å (7 O)", "Bader_charge_e": -1.32, "electron's_potential_energy_over_the_mean_at_O_eV": 0.45}, "from_the_chosen_site_Å": 3.95, "film's_change": {"furthest_move": "O by 2.85 Å", "move_over_0.5_Å": "3 O", "bonds_broken": "5 Ga–O and 1 Sn–O", "bonds_made": "2 Ga–O and 3 Sn–O"}, "atoms_within_3.5_Å_xyz": "O 1.40 -0.63 1.87; Ga -2.09 -1.09 0.71; Ga 0.90 1.25 -1.94; Ga 0.40 -1.97 -1.47; O 0.53 -0.43 -2.40; O -1.34 -1.95 -0.81; O -0.42 2.02 1.43; Sn 1.57 1.35 1.44; O 2.61 0.23 -0.32; O 1.15 2.36 -0.51; O -2.73 0.36 -0.34; O 1.80 -2.49 -0.36; O -1.05 -2.22 1.96; Ga 2.77 -1.34 0.82; O -0.76 2.02 -2.41; Ga -2.33 1.07 -1.99; O -2.58 0.07 2.20", "formation_energy_eV": {"r²SCAN": 2.71, "HSE06": 2.84, "DD-PBE0": 3.71, "HISS": 3.79, "HSE06, relaxed": 2.96}, "of_which_the_images'_correction_in_r²SCAN_eV": 0.49, "a_lower_form_one_hop_away": {"hop": "the vacancy moves", "barrier_in_r²SCAN_eV": 0.81, "formation_energy_eV": {"r²SCAN": 1.91, "HSE06": 2.03, "DD-PBE0": 2.9, "HISS": 3.0, "HSE06, relaxed": 2.16}}, "formation_energy_at_the_chosen_site,_before_it_settles_eV": {"r²SCAN": 4.24, "HSE06": 4.28, "DD-PBE0": 5.13, "HISS": 5.14, "HSE06, relaxed": 4.4}}, {"charge": "+1", "starting_structures": "6", "trapped_electrons": {"of_the_highest_filled_level": "Sn with 5 O has 31% (and gains 0.54 e)"}, "film's_change": {"furthest_move": "O by 1.09 Å", "move_over_0.5_Å": "4 O and 2 Sn", "bonds_broken": "2 Ga–O and 4 Sn–O", "bonds_made": "1 Ga–O and 2 Sn–O"}, "trapped_electrons'_Kohn–Sham_level_eV": {"r²SCAN": -0.41, "HSE06": -0.87, "DD-PBE0": -1.73, "HISS": -1.39, "HSE06, relaxed": -1.0}, "formation_energy_eV": {"r²SCAN": 4.21, "HSE06": 4.14, "DD-PBE0": 4.58, "HISS": 4.69, "HSE06, relaxed": 4.19}, "of_which_the_images'_correction_in_r²SCAN_eV": 0.05}, {"charge": "0", "starting_structures": "36", "trapped_electrons": {"of_the_highest_filled_level": "Sn with 5 O has 24% (and gains 0.80 e), Sn with 5 O has 12% (and gains 0.43 e)", "closest_of_those_metals": "Sn–Sn at 3.45 Å, against 3.83 in the perfect film"}, "film's_change": {"furthest_move": "O by 0.82 Å", "move_over_0.5_Å": "2 O, 1 Sn and 1 Ga", "bonds_broken": "2 Ga–O and 2 Sn–O", "bonds_made": "1 Ga–O and 1 Sn–O"}, "atoms_within_3.5_Å_xyz": "Sn 1.51 -0.85 0.69; Sn -0.42 0.58 -1.80; Ga -1.61 -0.76 1.52; O -1.20 0.98 1.84; O 0.19 -1.43 2.19; O -1.72 -2.07 0.27; O -1.62 2.11 -1.15; O 1.37 1.58 -2.10; O 0.81 -1.03 -2.69; O 2.08 0.95 2.12; Sn 0.46 2.07 2.36; O -2.04 -0.66 -2.41; O -3.17 0.29 0.52; O 1.15 3.04 0.46; O 3.19 0.39 -0.79; O 2.04 -2.69 0.01", "trapped_electrons'_Kohn–Sham_level_eV": {"r²SCAN": -1.0, "HSE06": -1.56, "DD-PBE0": -2.43, "HISS": -2.1, "HSE06, relaxed": -1.7}, "formation_energy_eV": {"r²SCAN": 3.79, "HSE06": 3.59, "DD-PBE0": 3.66, "HISS": 3.98, "HSE06, relaxed": 3.56}, "a_lower_form_one_hop_away": {"hop": "the vacancy moves", "barrier_in_r²SCAN_eV": 0.79, "formation_energy_eV": {"r²SCAN": 1.7, "HSE06": 1.3, "DD-PBE0": 1.29, "HISS": 1.29, "HSE06, relaxed": 1.31}}}], "level_(+2/0)_from_the_conduction_edge_eV": {"r²SCAN": 0.54, "HSE06": 0.38, "DD-PBE0": -0.03, "HISS": 0.09, "HSE06, relaxed": 0.3}, "that_level_with_the_lower_forms_one_hop_away_eV": {"r²SCAN": -0.1, "HSE06": -0.37, "DD-PBE0": -0.8, "HISS": -0.85, "HSE06, relaxed": -0.42}, "stable_charge_at_the_conduction_edge,_before_any_hop": {"r²SCAN": "+2", "HSE06": "+2", "DD-PBE0": "0", "HISS": "+2", "HSE06, relaxed": "+2"}, "those_methods_agree_on_it": false, "levels_with_every_charge_at_the_chosen_site_eV": {"(+2/0)": {"r²SCAN": -0.23, "HSE06": -0.35, "DD-PBE0": -0.73, "HISS": -0.58, "HSE06, relaxed": -0.42}, "(+2/+1)": {"r²SCAN": -0.03, "HSE06": -0.14, "DD-PBE0": -0.54, "HISS": -0.45, "HSE06, relaxed": -0.2}, "(+1/0)": {"r²SCAN": -0.42, "HSE06": -0.55, "DD-PBE0": -0.93, "HISS": -0.71, "HSE06, relaxed": -0.64}}, "correlation_energy_U_there,_the_second_electron's_level_less_the_first's_eV": {"r²SCAN": -0.39, "HSE06": -0.41, "DD-PBE0": -0.38, "HISS": -0.25, "HSE06, relaxed": -0.44}, "notes": ["At charge +1, in r²SCAN, the highest filled level lies over the conduction edge or within 0.6 eV of it, so in a larger cell the band may take its electrons.", "At charge 0, the film doesn't go back once the defect is undone, but in r²SCAN stays 0.09 eV over where it began.", "In r²SCAN, HSE06, HISS and relaxed HSE06, the other charge is the stable one after that hop."], "note_on_the_runs": "A run of rough relaxations has up to four, with the time of all and the steps of the longest.", "run_times": ["rough r²SCAN relaxations of a search, in our DFT code, 52 runs (153 to 154 atoms): 56 to 1,765 s each on 4 vCPUs (AMD EPYC, Intel Xeon).", "relaxations with a learned potential, and not DFT, 2 runs (153 atoms): 5 to 10 s each on one shared H100.", "r²SCAN relaxation and single point, in our DFT code, 6 runs (153 to 154 atoms): 173 to 652 s each on 8 vCPUs (AMD EPYC, Intel Xeon).", "single points in HSE06, DD-PBE0, HISS, with the search for lower states, in our DFT code, 3 runs (153 to 154 atoms): 561 to 1,121 s each on 16 vCPUs (AMD EPYC, Intel Xeon).", "HSE06 relaxation and single point, in our DFT code, 3 runs (153 to 154 atoms): 404 to 720 s each on 16 vCPUs (AMD EPYC, Intel Xeon).", "single points in HSE06, DD-PBE0, HISS, with the search for lower states, in our DFT code, 2 runs (153 atoms): 45 to 129 s each on one H100.", "HSE06 relaxation and single point, in our DFT code, 2 runs (153 atoms): 31 to 50 s each on one H100.", "the molecule O₂ in each method, in our DFT code (2 atoms): 69 s on one H200.", "r²SCAN force constants by finite differences, in our DFT code (154 atoms): 219 s on 8 vCPUs (AMD EPYC).", "single points in r²SCAN, HSE06, DD-PBE0, HISS, with the search for lower states, in our DFT code (154 atoms): 3,474 s on 32 vCPUs (Intel Xeon).", "single points in HSE06, with the search for lower states, in our DFT code (154 atoms): 32 s on one H100."]}